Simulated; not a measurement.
{"formula": "Ag2ZnIn2S5", "space_group": "Cm", "property": "point defect", "of": {"defect": "Yb on Ag's site", "site": ["Ag", "2a", 0, 0, 0]}, "method": {"name": "HSE06 supercell at one k-point, with the atoms held where r²SCAN left them after a search in PBEsol, and corrected for its size", "program": "VASP 6.6.1, with our DFT code for the band gap and the permittivities, our DFT code for the search for higher spins, and pydefect 0.10.1 for the correction", "known_error": "Levels of a 4f shell weren't checked against measurement, but in r²SCAN Eu's lay 1.1 and 2.9 eV nearer the valence band, in two crystals, than an empirical model of spectra puts them."}, "notes": ["Where Yb has a partly filled d or f shell, its levels are less sure, since its structures and spins come from semilocal functionals, and a hybrid too can misplace such a shell. Spin–orbit coupling is left out, though it is strong in the f shell of Yb.", "Only the nearest neighbours are listed, so longer bonds may be left out.", "The remaining notes are on the crystal's structure and ground state.", "r²SCAN puts Cu's and Ag's filled d levels too high, so such a compound's gap is typically 0.6 to 1.1 eV too narrow, and can close."], "caution": "Some of these results are doubtful; see the notes after them.", "values": {"host_band_gap_eV": 1.24, "stable_charges": [1, 0], "further_charges_may_be_stable": true, "transition_levels": [{"charges": "+1/0", "above_valence_band_eV": null, "below_conduction_band_eV": null}]}, "structure": {"cell": {"a": 20.972, "b": 3.984, "c": 5.849, "beta": 106.12}, "sites": [["Ag", "2a", 0, 0, 0], ["Ag", "2a", 0.2118, 0, 0.206], ["Zn", "2a", 0.4117, 0, 0.4127], ["In", "2a", 0.6032, 0, 0.6118], ["In", "2a", 0.8092, 0, 0.8003], ["S", "2a", 0.1066, 0, 0.8678], ["S", "2a", 0.3167, 0, 0.067], ["S", "2a", 0.5033, 0, 0.2746], ["S", "2a", 0.7061, 0, 0.4747], ["S", "2a", 0.903, 0, 0.6209]], "relaxed_in": "r²SCAN", "starting_structure": "a calculated one, made by putting other elements into a structure from the Materials Project or the Crystallography Open Database and relaxing it with the learned potential PET-OMat"}, "ground_state": {"method": "r²SCAN", "program": "our DFT code", "energy_above_hull_meV_per_atom": 21, "magnetic_order": "none"}, "notes_on_the_results": {"notes": ["Charges from +2 to −1 were calculated, in a supercell of 50 atoms whose images lie 9.9 Å apart. There, at one mean-value k-point, away from Γ, VASP relaxed 13 defect structures with PBEsol, and then, with r²SCAN, the best at each charge that the defect held. A relaxation stops, often at its first step in the second functional, once it is predicted to gain under 4 meV more in the first or 8 meV in the second, and that gain is counted. One that runs out of steps may have up to 50 meV left. The size correction (after Kumagai and Oba) uses a static permittivity of 9.2 to 10.2 by axis. Of two sites it is on the one that is lowest at a charge of +1, by 0.28 eV in PBEsol. Its other charges were started only there, and on another site its levels may differ.", "VASP then ran HSE06 on three of the defect's structures and on the perfect cell, with the atoms held. Those are the states that were stable in r²SCAN or might become so, with any other spin that lay lowest in PBEsol but that neither of the two could hold, and the hybrid hasn't tested any other charge. The valence-band top is the perfect cell's highest level, moved by r²SCAN's step from its k-point to the true top, and the gap of 1.2 eV is HSE06's by our DFT code.", "As the Fermi level rises through the gap, the defect's charge goes from +1 to 0. (+1/0) isn't settled: at a charge of 0, not every starting structure settled in the search for a distortion that traps its electron. It isn't known whether the defect can turn negative.", "At a charge of +1, it has 4 S at 2.64 to 2.70 Å, where Ag had 4 S at 2.55 Å.", "Where a closed shell's last filled and first empty orbitals lay close in energy and were at least partly localised, our DFT code relaxed it in r²SCAN both without spin and as a triplet. For the charge of +1, where they lay 0.25 eV apart, the triplet puts an electron into the conduction band, and so isn't counted as a state of the defect; its total energy is 1.17 eV higher than the closed shell's. The triplet at +1 was not run in HSE06. No state with opposed spins and no net moment was sought.", "In HSE06 some of the charge is in a band at a charge of 0, so that state is left out.", "These further numbers aren't settled. A state at a charge of 0 isn't counted, since some of the charge is in a band. If it is counted, then by HSE06's own states, at +2, +1 and 0, (+1/0) lies 0.64 eV inside the conduction band. The energy of so spread an electron depends on the cell. At its one k-point, the perfect crystal's lowest empty level lies 0.89 eV above the conduction-band bottom, and the electron gains up to 0.11 eV by exchange with itself."]}, "run_times": {"this_property": ["Our DFT code, r²SCAN single point (10 atoms, 40 k-points): 11 s on 4 vCPUs (Intel Xeon Platinum 8259CL).", "Our DFT code, HSE06 single point (10 atoms, 100 k-points): 4.2 min on 16 vCPUs (AMD EPYC).", "Our DFT code, r²SCAN single point with band energies (10 atoms, 100 k-points, bands at 4 k-points): 17 s on 4 vCPUs (AMD EPYC).", "Our DFT code, r²SCAN DFPT Γ-point phonons, permittivity and Born charges with their ground state (10 atoms, 160 k-points, further k-points of its own for the field's response): 12 min on 4 vCPUs (Intel Xeon Platinum 8124M).", "pydefect, finite-size charge corrections, 17 runs: 2 to 3 s each on 4 vCPUs (AMD EPYC), summing to 40 s.", "Our DFT code, r²SCAN relaxation of a supercell's atoms, to compare its spins, 2 runs (50 atoms, 1 k-point): 82 s (2 steps) and 5.3 min (spin-polarised, 3 steps) on 4 vCPUs (Intel Xeon).", "Its runs, timed or not, include those on the perfect crystal, and the semilocal search for the defect's structures."]}}